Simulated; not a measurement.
{"series": "A molecule breaks one of a surface atom's bonds (the etchant: HF; the surface: amorphous Si₂N₂O with 1.7 NH₂, 3.4 OH and 3.4 NH per nm²; the site: 2; the bond: to *O (a back bond); the atom's end groups: (NH₂); the atom's bonds to the solid: 3)", "what_changes": "the proton's relay", "about": "These values are gathered from the members' own records, and the series may have further members that aren't given here. A pair of members is compared in the methods that have both. The methods disagree on it if two put it in opposite orders, each by more than any stated margin, and it's otherwise too close to tell if one is within that margin. Signs are counted likewise. A percentage is null where the mean size is within the margin. Agreement between methods doesn't show that they're right.", "quantities": [{"quantity": "the barrier from the lowest earlier minimum on the surface to the saddle, in eV", "methods_and_checks": ["Plane-wave PAW DFT on slabs in VASP 6.6.1, with no zero-point terms. A learned potential proposed the structures, r²SCAN+rVV10 converged them, and any other method is a single point on those. Where 17 saddles from the same search were set against experiments, mostly for small molecules on silicon and metals, r²SCAN+rVV10's energy from the gas was off by 0.38 eV on average (70% of their mean size), and too low in 16. Against seven measured activation energies of eliminations from silanes, halodisilanes and germanes in the gas, r²SCAN+rVV10 with zero-point terms was off by 0.18 eV on average (8%), and missed our mark on the changes between like reactions (0.28 eV off, or about 100% of their mean size). On those molecules ωB97M-V (7%) and CCSD(T) (5%) met our marks. The highest step of one atom's removal didn't predict the measured activation energies of eight whole etches of Si and SiO₂, and missed our mark. Three of those, all by halogens or their atoms, had a stage for which no path to a stable product was found, and the other five were off by 0.8 eV on average (about 80%). These checks, and any counts of repeated searches, are from calculations in our DFT code, another code. The quickest 26 of 28 steps that were searched afresh in both codes had the same sort of outcome, though in one a search found only a part of the path. Their r²SCAN+rVV10 barriers and other energies differed by a mean 0.018 eV (under 2%), and by at most 0.05 eV but for two reaction energies (0.13 and 0.28 eV), whose searches probably found different products. The other 2 weren't compared. RPBE has no dispersion term, so can put a state that dispersion binds, as it does a large adsorbed molecule, far too high. The methods' agreement is therefore also counted without it."], "members": [{"member": "HF", "note": "Its own record lists a doubt. It counts from an adsorbed form off the path, and 0.73 eV of it in r²SCAN+rVV10 is only the rise from there to the path's start.", "r²SCAN+rVV10": 1.18, "HSE06-D3(BJ)": 1.21, "rev-vdW-DF2": 1.21, "RPBE": 1.44}, {"member": "H₂O", "note": "Its own record lists a doubt.", "r²SCAN+rVV10": 0.87, "HSE06-D3(BJ)": 1.04, "rev-vdW-DF2": 0.91, "RPBE": 1.26}, {"member": "NH₃", "note": "Only a later part of the step has a saddle. In its adsorbed complex a proton is shared or has passed to a base."}, {"member": "a group of the surface", "note": "Its own record lists a doubt.", "r²SCAN+rVV10": 1.75, "HSE06-D3(BJ)": 1.9, "rev-vdW-DF2": 1.65, "RPBE": 1.84}, {"member": "none", "note": "Its own record lists a doubt.", "r²SCAN+rVV10": 1.05, "HSE06-D3(BJ)": 1.15, "rev-vdW-DF2": 1.03, "RPBE": 1.24}], "agreement": {"margin": 0.03, "all methods but RPBE": {"on_each_member's_sign": {"agree": 4, "disagree": 0}, "on_each_pair's_order": {"agree": 6, "disagree": 0}}, "all methods": {"on_each_member's_sign": {"agree": 4, "disagree": 0}, "on_each_pair's_order": {"agree": 5, "disagree": 0, "too_close_to_tell": 1}}, "HSE06-D3(BJ) against r²SCAN+rVV10": {"on_each_member's_sign": {"agree": 4, "disagree": 0}, "on_each_pair's_order": {"agree": 6, "disagree": 0}, "mean_difference": 0.112, "mean_absolute_difference_as_percent_of_the_mean_size": 9.3, "mean_absolute_difference_in_changes_between_members_as_percent_of_their_mean_size": 17.0}, "rev-vdW-DF2 against r²SCAN+rVV10": {"on_each_member's_sign": {"agree": 4, "disagree": 0}, "on_each_pair's_order": {"agree": 6, "disagree": 0}, "mean_difference": -0.0125, "mean_absolute_difference_as_percent_of_the_mean_size": 3.9, "mean_absolute_difference_in_changes_between_members_as_percent_of_their_mean_size": 17.0}, "RPBE against r²SCAN+rVV10": {"on_each_member's_sign": {"agree": 4, "disagree": 0}, "on_each_pair's_order": {"agree": 5, "disagree": 0, "too_close_to_tell": 1}, "mean_difference": 0.233, "mean_absolute_difference_as_percent_of_the_mean_size": 19.2, "mean_absolute_difference_in_changes_between_members_as_percent_of_their_mean_size": 35.0}}}, {"quantity": "the largest rise on the whole way from the reactants to the products, any desorption included, in eV", "methods_and_checks": ["Plane-wave PAW DFT on slabs in VASP 6.6.1, with no zero-point terms. A learned potential proposed the structures, r²SCAN+rVV10 converged them, and any other method is a single point on those. Where 17 saddles from the same search were set against experiments, mostly for small molecules on silicon and metals, r²SCAN+rVV10's energy from the gas was off by 0.38 eV on average (70% of their mean size), and too low in 16. Against seven measured activation energies of eliminations from silanes, halodisilanes and germanes in the gas, r²SCAN+rVV10 with zero-point terms was off by 0.18 eV on average (8%), and missed our mark on the changes between like reactions (0.28 eV off, or about 100% of their mean size). On those molecules ωB97M-V (7%) and CCSD(T) (5%) met our marks. The highest step of one atom's removal didn't predict the measured activation energies of eight whole etches of Si and SiO₂, and missed our mark. Three of those, all by halogens or their atoms, had a stage for which no path to a stable product was found, and the other five were off by 0.8 eV on average (about 80%). These checks, and any counts of repeated searches, are from calculations in our DFT code, another code. The quickest 26 of 28 steps that were searched afresh in both codes had the same sort of outcome, though in one a search found only a part of the path. Their r²SCAN+rVV10 barriers and other energies differed by a mean 0.018 eV (under 2%), and by at most 0.05 eV but for two reaction energies (0.13 and 0.28 eV), whose searches probably found different products. The other 2 weren't compared. RPBE has no dispersion term, so can put a state that dispersion binds, as it does a large adsorbed molecule, far too high. The methods' agreement is therefore also counted without it."], "members": [{"member": "HF", "note": "Its own record lists a doubt. It counts from an adsorbed form off the path, and 0.73 eV of it in r²SCAN+rVV10 is only the rise from there to the path's start. It includes the relay's own desorption. In r²SCAN+rVV10 its surface after the step lies 0.22 eV above the lowest product found, so a better way to the gas may need up to that much less.", "r²SCAN+rVV10": 1.4, "HSE06-D3(BJ)": 1.35, "rev-vdW-DF2": 1.37, "RPBE": 1.44}, {"member": "H₂O", "note": "Its own record lists a doubt. It includes the relay's own desorption. In r²SCAN+rVV10 its surface after the step lies 0.31 eV above the lowest product found, so a better way to the gas may need up to that much less.", "r²SCAN+rVV10": 1.37, "HSE06-D3(BJ)": 1.39, "rev-vdW-DF2": 1.38, "RPBE": 1.26}, {"member": "NH₃", "note": "Only a later part of the step has a saddle. In its adsorbed complex a proton is shared or has passed to a base."}, {"member": "a group of the surface", "note": "Its own record lists a doubt.", "r²SCAN+rVV10": 1.75, "HSE06-D3(BJ)": 1.9, "rev-vdW-DF2": 1.65, "RPBE": 1.84}, {"member": "none", "note": "Its own record lists a doubt.", "r²SCAN+rVV10": 1.05, "HSE06-D3(BJ)": 1.15, "rev-vdW-DF2": 1.03, "RPBE": 1.24}], "agreement": {"margin": 0.03, "all methods but RPBE": {"on_each_member's_sign": {"agree": 4, "disagree": 0}, "on_each_pair's_order": {"agree": 5, "disagree": 0, "too_close_to_tell": 1}}, "all methods": {"on_each_member's_sign": {"agree": 4, "disagree": 0}, "on_each_pair's_order": {"agree": 4, "disagree": 1, "too_close_to_tell": 1}}, "HSE06-D3(BJ) against r²SCAN+rVV10": {"on_each_member's_sign": {"agree": 4, "disagree": 0}, "on_each_pair's_order": {"agree": 5, "disagree": 0, "too_close_to_tell": 1}, "mean_difference": 0.055, "mean_absolute_difference_as_percent_of_the_mean_size": 5.7, "mean_absolute_difference_in_changes_between_members_as_percent_of_their_mean_size": 31.9}, "rev-vdW-DF2 against r²SCAN+rVV10": {"on_each_member's_sign": {"agree": 4, "disagree": 0}, "on_each_pair's_order": {"agree": 5, "disagree": 0, "too_close_to_tell": 1}, "mean_difference": -0.035, "mean_absolute_difference_as_percent_of_the_mean_size": 2.9, "mean_absolute_difference_in_changes_between_members_as_percent_of_their_mean_size": 16.0}, "RPBE against r²SCAN+rVV10": {"on_each_member's_sign": {"agree": 4, "disagree": 0}, "on_each_pair's_order": {"agree": 4, "disagree": 0, "too_close_to_tell": 2}, "mean_difference": 0.0525, "mean_absolute_difference_as_percent_of_the_mean_size": 7.7, "mean_absolute_difference_in_changes_between_members_as_percent_of_their_mean_size": 44.6}}}, {"quantity": "the saddle's energy from the gas, in eV", "methods_and_checks": ["Plane-wave PAW DFT on slabs in VASP 6.6.1, with no zero-point terms. A learned potential proposed the structures, r²SCAN+rVV10 converged them, and any other method is a single point on those. Where 17 saddles from the same search were set against experiments, mostly for small molecules on silicon and metals, r²SCAN+rVV10's energy from the gas was off by 0.38 eV on average (70% of their mean size), and too low in 16. Against seven measured activation energies of eliminations from silanes, halodisilanes and germanes in the gas, r²SCAN+rVV10 with zero-point terms was off by 0.18 eV on average (8%), and missed our mark on the changes between like reactions (0.28 eV off, or about 100% of their mean size). On those molecules ωB97M-V (7%) and CCSD(T) (5%) met our marks. The highest step of one atom's removal didn't predict the measured activation energies of eight whole etches of Si and SiO₂, and missed our mark. Three of those, all by halogens or their atoms, had a stage for which no path to a stable product was found, and the other five were off by 0.8 eV on average (about 80%). These checks, and any counts of repeated searches, are from calculations in our DFT code, another code. The quickest 26 of 28 steps that were searched afresh in both codes had the same sort of outcome, though in one a search found only a part of the path. Their r²SCAN+rVV10 barriers and other energies differed by a mean 0.018 eV (under 2%), and by at most 0.05 eV but for two reaction energies (0.13 and 0.28 eV), whose searches probably found different products. The other 2 weren't compared. RPBE has no dispersion term, so can put a state that dispersion binds, as it does a large adsorbed molecule, far too high. The methods' agreement is therefore also counted without it."], "members": [{"member": "HF", "note": "Its own record lists a doubt.", "r²SCAN+rVV10": -0.64, "HSE06-D3(BJ)": -0.42, "rev-vdW-DF2": -0.51, "RPBE": 0.43}, {"member": "H₂O", "note": "Its own record lists a doubt.", "r²SCAN+rVV10": -0.85, "HSE06-D3(BJ)": -0.56, "rev-vdW-DF2": -0.7, "RPBE": 0.45}, {"member": "NH₃", "note": "Only a later part of the step has a saddle. In its adsorbed complex a proton is shared or has passed to a base."}, {"member": "a group of the surface", "note": "Its own record lists a doubt.", "r²SCAN+rVV10": 0.76, "HSE06-D3(BJ)": 0.98, "rev-vdW-DF2": 0.71, "RPBE": 1.24}, {"member": "none", "note": "Its own record lists a doubt.", "r²SCAN+rVV10": 0.06, "HSE06-D3(BJ)": 0.23, "rev-vdW-DF2": 0.09, "RPBE": 0.63}], "agreement": {"margin": 0.03, "all methods but RPBE": {"on_each_member's_sign": {"agree": 4, "disagree": 0}, "on_each_pair's_order": {"agree": 6, "disagree": 0}}, "all methods": {"on_each_member's_sign": {"agree": 2, "disagree": 2}, "on_each_pair's_order": {"agree": 5, "disagree": 0, "too_close_to_tell": 1}}, "HSE06-D3(BJ) against r²SCAN+rVV10": {"on_each_member's_sign": {"agree": 4, "disagree": 0}, "on_each_pair's_order": {"agree": 6, "disagree": 0}, "mean_difference": 0.225, "mean_absolute_difference_as_percent_of_the_mean_size": 39.0, "mean_absolute_difference_in_changes_between_members_as_percent_of_their_mean_size": 6.5}, "rev-vdW-DF2 against r²SCAN+rVV10": {"on_each_member's_sign": {"agree": 4, "disagree": 0}, "on_each_pair's_order": {"agree": 6, "disagree": 0}, "mean_difference": 0.065, "mean_absolute_difference_as_percent_of_the_mean_size": 15.6, "mean_absolute_difference_in_changes_between_members_as_percent_of_their_mean_size": 12.7}, "RPBE against r²SCAN+rVV10": {"on_each_member's_sign": {"agree": 2, "disagree": 2}, "on_each_pair's_order": {"agree": 5, "disagree": 0, "too_close_to_tell": 1}, "mean_difference": 0.855, "mean_absolute_difference_as_percent_of_the_mean_size": 148.1, "mean_absolute_difference_in_changes_between_members_as_percent_of_their_mean_size": 53.5}}}, {"quantity": "the adsorption energy, in eV", "methods_and_checks": ["Plane-wave PAW DFT on slabs in VASP 6.6.1, with no zero-point terms. A learned potential proposed the structures, r²SCAN+rVV10 converged them, and any other method is a single point on those. Where 17 saddles from the same search were set against experiments, mostly for small molecules on silicon and metals, r²SCAN+rVV10's energy from the gas was off by 0.38 eV on average (70% of their mean size), and too low in 16. Against seven measured activation energies of eliminations from silanes, halodisilanes and germanes in the gas, r²SCAN+rVV10 with zero-point terms was off by 0.18 eV on average (8%), and missed our mark on the changes between like reactions (0.28 eV off, or about 100% of their mean size). On those molecules ωB97M-V (7%) and CCSD(T) (5%) met our marks. The highest step of one atom's removal didn't predict the measured activation energies of eight whole etches of Si and SiO₂, and missed our mark. Three of those, all by halogens or their atoms, had a stage for which no path to a stable product was found, and the other five were off by 0.8 eV on average (about 80%). These checks, and any counts of repeated searches, are from calculations in our DFT code, another code. The quickest 26 of 28 steps that were searched afresh in both codes had the same sort of outcome, though in one a search found only a part of the path. Their r²SCAN+rVV10 barriers and other energies differed by a mean 0.018 eV (under 2%), and by at most 0.05 eV but for two reaction energies (0.13 and 0.28 eV), whose searches probably found different products. The other 2 weren't compared. RPBE has no dispersion term, so can put a state that dispersion binds, as it does a large adsorbed molecule, far too high. The methods' agreement is therefore also counted without it."], "members": [{"member": "HF", "note": "Its own record lists a doubt.", "r²SCAN+rVV10": -1.82, "HSE06-D3(BJ)": -1.64, "rev-vdW-DF2": -1.72, "RPBE": -1.01}, {"member": "H₂O", "note": "Its own record lists a doubt.", "r²SCAN+rVV10": -1.72, "HSE06-D3(BJ)": -1.6, "rev-vdW-DF2": -1.61, "RPBE": -0.81}, {"member": "NH₃", "note": "Its own record lists a doubt. Its path starts with one bond already parted, for which no saddle was located. In its adsorbed complex a proton is shared or has passed to a base.", "r²SCAN+rVV10": -1.86, "HSE06-D3(BJ)": -1.74, "rev-vdW-DF2": -1.79, "RPBE": -0.97}, {"member": "a group of the surface", "note": "Its own record lists a doubt.", "r²SCAN+rVV10": -0.99, "HSE06-D3(BJ)": -0.92, "rev-vdW-DF2": -0.94, "RPBE": -0.61}, {"member": "none", "note": "Its own record lists a doubt.", "r²SCAN+rVV10": -0.99, "HSE06-D3(BJ)": -0.92, "rev-vdW-DF2": -0.94, "RPBE": -0.61}], "agreement": {"margin": 0.03, "all methods but RPBE": {"on_each_member's_sign": {"agree": 5, "disagree": 0}, "on_each_pair's_order": {"agree": 9, "disagree": 0, "too_close_to_tell": 1}}, "all methods": {"on_each_member's_sign": {"agree": 5, "disagree": 0}, "on_each_pair's_order": {"agree": 8, "disagree": 1, "too_close_to_tell": 1}}, "HSE06-D3(BJ) against r²SCAN+rVV10": {"on_each_member's_sign": {"agree": 5, "disagree": 0}, "on_each_pair's_order": {"agree": 9, "disagree": 0, "too_close_to_tell": 1}, "mean_difference": 0.112, "mean_absolute_difference_as_percent_of_the_mean_size": 7.6, "mean_absolute_difference_in_changes_between_members_as_percent_of_their_mean_size": 10.5}, "rev-vdW-DF2 against r²SCAN+rVV10": {"on_each_member's_sign": {"agree": 5, "disagree": 0}, "on_each_pair's_order": {"agree": 9, "disagree": 0, "too_close_to_tell": 1}, "mean_difference": 0.076, "mean_absolute_difference_as_percent_of_the_mean_size": 5.1, "mean_absolute_difference_in_changes_between_members_as_percent_of_their_mean_size": 6.6}, "RPBE against r²SCAN+rVV10": {"on_each_member's_sign": {"agree": 5, "disagree": 0}, "on_each_pair's_order": {"agree": 8, "disagree": 1, "too_close_to_tell": 1}, "mean_difference": 0.674, "mean_absolute_difference_as_percent_of_the_mean_size": 45.7, "mean_absolute_difference_in_changes_between_members_as_percent_of_their_mean_size": 61.1}}}, {"quantity": "the reaction energy, in eV", "methods_and_checks": ["Plane-wave PAW DFT on slabs in VASP 6.6.1, with no zero-point terms. A learned potential proposed the structures, r²SCAN+rVV10 converged them, and any other method is a single point on those. Where 17 saddles from the same search were set against experiments, mostly for small molecules on silicon and metals, r²SCAN+rVV10's energy from the gas was off by 0.38 eV on average (70% of their mean size), and too low in 16. Against seven measured activation energies of eliminations from silanes, halodisilanes and germanes in the gas, r²SCAN+rVV10 with zero-point terms was off by 0.18 eV on average (8%), and missed our mark on the changes between like reactions (0.28 eV off, or about 100% of their mean size). On those molecules ωB97M-V (7%) and CCSD(T) (5%) met our marks. The highest step of one atom's removal didn't predict the measured activation energies of eight whole etches of Si and SiO₂, and missed our mark. Three of those, all by halogens or their atoms, had a stage for which no path to a stable product was found, and the other five were off by 0.8 eV on average (about 80%). These checks, and any counts of repeated searches, are from calculations in our DFT code, another code. The quickest 26 of 28 steps that were searched afresh in both codes had the same sort of outcome, though in one a search found only a part of the path. Their r²SCAN+rVV10 barriers and other energies differed by a mean 0.018 eV (under 2%), and by at most 0.05 eV but for two reaction energies (0.13 and 0.28 eV), whose searches probably found different products. The other 2 weren't compared. RPBE has no dispersion term, so can put a state that dispersion binds, as it does a large adsorbed molecule, far too high. The methods' agreement is therefore also counted without it. A relay comes back unchanged, so it can't change this energy. Any differences here only show which forms of the surface and the product each case's search found."], "members": [{"member": "HF", "note": "Its own record lists a doubt. It's to the lowest product found, which is at another bond or site than the path. The path's own is -0.43 eV in r²SCAN+rVV10.", "r²SCAN+rVV10": -0.65, "HSE06-D3(BJ)": -0.61, "rev-vdW-DF2": -0.49, "RPBE": -0.09}, {"member": "H₂O", "note": "Its own record lists a doubt. It's to the lowest product found, which is at another bond or site than the path. The path's own is -0.34 eV in r²SCAN+rVV10.", "r²SCAN+rVV10": -0.65, "HSE06-D3(BJ)": -0.61, "rev-vdW-DF2": -0.49, "RPBE": -0.09}, {"member": "NH₃", "note": "Its own record lists a doubt. In its adsorbed complex a proton is shared or has passed to a base. It's to the lowest product found, which is at another bond or site than the path. The path's own is -0.36 eV in r²SCAN+rVV10.", "r²SCAN+rVV10": -0.65, "HSE06-D3(BJ)": -0.61, "rev-vdW-DF2": -0.49, "RPBE": -0.09}, {"member": "a group of the surface", "note": "Its own record lists a doubt. It's to the lowest product found, which is at another bond or site than the path. The path's own is -0.34 eV in r²SCAN+rVV10.", "r²SCAN+rVV10": -0.65, "HSE06-D3(BJ)": -0.61, "rev-vdW-DF2": -0.49, "RPBE": -0.09}, {"member": "none", "note": "Its own record lists a doubt. It's to the lowest product found, which is at another bond or site than the path. The path's own is -0.36 eV in r²SCAN+rVV10.", "r²SCAN+rVV10": -0.65, "HSE06-D3(BJ)": -0.61, "rev-vdW-DF2": -0.49, "RPBE": -0.09}], "agreement": {"margin": 0.03, "all methods but RPBE": {"on_each_member's_sign": {"agree": 5, "disagree": 0}, "on_each_pair's_order": {"agree": 0, "disagree": 0, "too_close_to_tell": 10}}, "all methods": {"on_each_member's_sign": {"agree": 5, "disagree": 0}, "on_each_pair's_order": {"agree": 0, "disagree": 0, "too_close_to_tell": 10}}, "HSE06-D3(BJ) against r²SCAN+rVV10": {"on_each_member's_sign": {"agree": 5, "disagree": 0}, "on_each_pair's_order": {"agree": 0, "disagree": 0, "too_close_to_tell": 10}, "mean_difference": 0.04, "mean_absolute_difference_as_percent_of_the_mean_size": 6.2, "mean_absolute_difference_in_changes_between_members_as_percent_of_their_mean_size": null}, "rev-vdW-DF2 against r²SCAN+rVV10": {"on_each_member's_sign": {"agree": 5, "disagree": 0}, "on_each_pair's_order": {"agree": 0, "disagree": 0, "too_close_to_tell": 10}, "mean_difference": 0.16, "mean_absolute_difference_as_percent_of_the_mean_size": 24.6, "mean_absolute_difference_in_changes_between_members_as_percent_of_their_mean_size": null}, "RPBE against r²SCAN+rVV10": {"on_each_member's_sign": {"agree": 5, "disagree": 0}, "on_each_pair's_order": {"agree": 0, "disagree": 0, "too_close_to_tell": 10}, "mean_difference": 0.56, "mean_absolute_difference_as_percent_of_the_mean_size": 86.2, "mean_absolute_difference_in_changes_between_members_as_percent_of_their_mean_size": null}}}]}